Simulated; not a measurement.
{"material": "amorphous Ge₄₉As₁₁Se₃₁Te₉", "family": "selector and phase-change alloys", "design": {"base": "Ge", "second": "Te", "second_percent": 9, "third": "As", "third_percent": 11, "fourth": "Se", "fourth_percent": 31}, "nominal_atomic_percent": {"As": 11.0, "Ge": 49.0, "Se": 31.0, "Te": 9.0}, "method": "One cell of this glass, which learned potentials quenched from the melt and DFT then relaxed. One cell's values scatter about the glass's. The melts were cooled under a load, which was chosen to bring six trial glasses near their measured densities. So fast a quench leaves more disorder than a real glass has, and the composition may really crystallise or unmix. VASP then calculated the cells in r²SCAN+rVV10 at one k-point, without spin. A cell counts as relaxed if no force is over 0.15 eV/Å. A learned potential proposes how the ions follow a strain or a field, and directions in which it slides are pinned. That can leave one cell's modulus a fifth too high. The moduli are Voigt's averages, an upper bound. Neighbours are counted within 0.4 Å of the sum of their covalent radii but not across four-membered rings, and their means are over the atoms. The mean bond length averages each kind of bond's median. The formation energy is from the elements' crystals and molecules, whose runs had their own cutoff and k-meshes, with no correction. The electrons' responses are plain r²SCAN's. The spectrum is of independent electrons on a finer mesh, with the empty bands raised by HSE06's shift. Tauc's line is fitted where α is 100,000 to 400,000 per cm. The index is at 1550 nm, from that spectrum alone. The index leaves out the defects' absorption, below the Tauc gap or under 0.25 eV in r²SCAN. A nearly gapless cell's index can be a fifth from the others'.", "check_against_measurements": {"summary": "Against measurements on chalcogenide films and glasses, this method's mean error, and its root-mean-square error in a change, were: density 3% low and 4% (32 cases, and 1 with no value); Young's modulus 14% low and 20% (32 cases); index 7% high and 11% (18 cases); dielectric constant κ 4% high and 24% (8 cases, and 2 with no value); Tauc gap 22% low and 29% (27 cases). Over amorphous materials of all sorts, they were 1% high and 2% for 50 bond lengths, and 1% high and 13% for 53 coordination numbers. Between like materials the Tauc gap did no better than predicting no change. There were too few cases to judge dielectric constant κ. No formation energy or thermal conductivity was compared.", "properties": {"density": {"bar": "met", "least_change_taken_as_resolved": "10%"}, "Young's modulus": {"bar": "missed, with an error in a change of 20%, against a bar of 13% and 44% for predicting no change", "least_change_taken_as_resolved": "22%"}, "refractive index": {"bar": "missed, with an error in a change of 11%, against a bar of 3.5% and 22% for predicting no change", "least_change_taken_as_resolved": "13%"}, "mean bond length": {"bar": "missed, with an error in a change of 2.7% among films, against a bar of 2% and 22% for predicting no change", "least_change_taken_as_resolved": "4%"}, "mean coordination number": {"bar": "missed, with an error in a change of 13% (15% among films), against a bar of 10% and 69% for predicting no change", "least_change_taken_as_resolved": "17%"}}, "failed": {"Tauc gap, between like materials": "an error in a change of 29%, against a bar of 9% and 24% for predicting no change"}}, "atoms_in_the_cell": {"As": 12, "Ge": 50, "Se": 31, "Te": 9}, "density_g_per_cm3": 4.89, "youngs_modulus_gpa": 33.443, "mean_coordination": 3.098, "mean_bond_length_angstrom": 2.498, "formation_energy_ev_per_atom": -0.024, "refractive_index": 3.859, "tauc_gap_ev": 0.518, "bulk_modulus_gpa": 26.452, "shear_modulus_gpa": 12.97, "hse06_gap_between_levels_at_gamma_ev": 0.546, "failures": ["It gave no response to a field. Its gap in r²SCAN is under 0.25 eV, which is too narrow for a finite field."], "structure_from_the_learned_potential": {"cubic_cell_side_angstrom": 14.006, "positions_angstrom": {"As": [[3.257, 0.913, 0.701], [7.292, 6.925, 11.058], [13.557, 0.17, 9.472], [6.019, 3.203, 2.577], [11.988, 7.232, 8.838], [9.927, 3.576, 6.125], [7.299, 10.77, 8.836], [13.688, 8.171, 11.622], [4.673, 3.101, 11.678], [2.135, 3.089, 0.769], [13.366, 2.026, 13.458], [12.431, 8.696, 1.94]], "Ge": [[11.643, 10.344, 0.017], [10.449, 9.932, 5.974], [3.055, 5.449, 3.294], [11.301, 1.169, 9.356], [1.476, 1.746, 9.748], [4.56, 11.534, 12.636], [10.919, 4.607, 3.363], [0.84, 7.993, 1.855], [0.603, 8.813, 5.339], [8.726, 13.025, 3.275], [10.902, 4.941, 12.187], [4.829, 1.095, 2.627], [9.728, 13.718, 8.105], [13.524, 11.862, 13.148], [4.724, 6.304, 0.012], [5.031, 11.503, 6.377], [12.646, 13.281, 5.386], [13.09, 6.12, 6.904], [7.468, 2.337, 0.717], [5.407, 11.721, 10.195], [10.812, 5.225, 9.704], [2.458, 3.808, 12.427], [4.304, 7.314, 4.343], [7.742, 4.767, 5.769], [9.433, 6.93, 12.427], [4.453, 8.628, 0.986], [1.391, 13.658, 1.679], [5.15, 5.402, 5.872], [9.959, 8.251, 7.857], [5.994, 5.124, 12.278], [2.648, 9.997, 11.923], [1.401, 12.805, 3.997], [7.425, 12.338, 6.727], [10.96, 2.614, 13.167], [12.237, 8.843, 4.455], [4.711, 3.496, 9.277], [11.235, 3.353, 8.226], [2.878, 9.855, 8.093], [6.43, 13.319, 2.119], [11.341, 8.718, 12.172], [8.768, 9.115, 9.954], [3.777, 12.294, 4.396], [13.754, 0.081, 11.93], [9.541, 1.183, 6.071], [8.343, 12.706, 10.065], [8.673, 11.054, 12.13], [4.183, 4.359, 1.4], [1.466, 8.27, 13.409], [8.33, 5.427, 9.391], [11.301, 6.478, 1.41]], "Se": [[0.754, 0.293, 5.735], [4.657, 11.639, 2.267], [7.904, 3.992, 13.092], [7.591, 0.61, 4.876], [5.965, 8.132, 2.899], [2.113, 9.261, 3.482], [0.724, 5.769, 2.727], [0.346, 10.575, 11.115], [10.797, 10.586, 10.663], [8.049, 6.751, 7.321], [9.729, 11.688, 0.297], [6.281, 13.951, 9.998], [4.633, 9.116, 6.606], [3.319, 3.966, 5.157], [9.863, 2.261, 1.317], [9.17, 7.487, 0.692], [12.73, 5.887, 13.398], [3.976, 0.642, 4.797], [2.742, 6.287, 12.555], [11.271, 0.885, 4.429], [13.264, 11.624, 3.777], [1.452, 11.523, 0.523], [3.024, 8.495, 9.995], [3.24, 1.968, 8.135], [11.516, 6.573, 5.098], [1.295, 6.863, 6.474], [6.8, 0.167, 13.864], [3.66, 12.144, 8.382], [5.933, 9.578, 13.263], [0.892, 10.534, 6.958], [0.788, 3.83, 10.729]], "Te": [[13.571, 3.603, 7.137], [2.397, 0.238, 11.662], [9.999, 0.834, 11.581], [12.897, 0.345, 1.391], [4.503, 5.909, 8.386], [8.161, 10.594, 4.748], [8.442, 5.638, 3.407], [11.594, 11.924, 7.426], [7.313, 3.023, 8.961]]}}, "structure_relaxed_by_dft": {"cubic_cell_side_angstrom": 14.027, "positions_angstrom": {"As": [[3.367, 0.877, 0.672], [7.139, 6.795, 10.984], [13.653, 0.178, 9.44], [6.068, 3.252, 2.669], [11.946, 7.165, 8.816], [9.975, 3.504, 6.118], [7.354, 10.827, 8.97], [13.791, 8.322, 11.47], [4.65, 3.031, 11.639], [2.234, 3.052, 0.792], [13.467, 2.151, 13.424], [12.309, 8.705, 1.974]], "Ge": [[11.823, 10.305, 0.016], [10.472, 9.845, 6.022], [2.972, 5.522, 3.261], [11.404, 1.185, 9.404], [1.504, 1.771, 9.708], [4.609, 11.556, 12.746], [10.923, 4.626, 3.126], [0.674, 7.977, 1.748], [0.573, 8.803, 5.382], [8.758, 13.03, 3.323], [10.78, 5.015, 12.16], [4.867, 1.129, 2.647], [9.793, 13.731, 8.222], [13.534, 11.977, 13.186], [4.751, 6.232, 0.002], [5.107, 11.612, 6.426], [12.665, 13.162, 5.459], [13.116, 6.058, 6.911], [7.523, 2.412, 0.798], [5.413, 11.773, 10.27], [10.761, 5.188, 9.659], [2.459, 3.776, 12.445], [4.031, 7.491, 4.361], [7.701, 4.662, 5.775], [9.317, 7.017, 12.295], [4.411, 8.535, 0.946], [1.483, 13.694, 1.671], [5.033, 5.519, 5.816], [9.91, 8.21, 7.873], [5.961, 5.042, 12.265], [2.672, 10.064, 11.951], [1.421, 12.82, 4.001], [7.543, 12.307, 6.777], [11.02, 2.717, 13.195], [12.227, 8.754, 4.53], [4.703, 3.496, 9.249], [11.28, 3.313, 8.201], [2.998, 9.924, 8.119], [6.472, 13.356, 2.208], [11.442, 8.64, 12.241], [8.804, 9.052, 9.998], [3.788, 12.322, 4.434], [13.829, 0.154, 11.931], [9.518, 1.131, 6.152], [8.386, 12.767, 10.198], [8.75, 11.165, 12.273], [4.197, 4.374, 1.491], [1.455, 8.278, 13.346], [8.27, 5.395, 9.306], [11.144, 6.546, 1.335]], "Se": [[0.702, 0.25, 5.777], [4.687, 11.678, 2.302], [7.894, 3.912, 13.045], [7.548, 0.494, 4.965], [5.835, 8.124, 2.914], [2.012, 9.194, 3.422], [0.655, 5.712, 2.474], [0.384, 10.706, 11.107], [10.732, 10.539, 10.73], [7.997, 6.748, 7.277], [9.919, 11.71, 0.34], [6.306, 14.016, 10.24], [4.821, 9.243, 6.747], [3.179, 4.049, 5.163], [9.938, 2.404, 1.377], [9.023, 7.536, 0.572], [12.61, 5.998, 13.402], [3.876, 0.69, 4.758], [2.764, 6.264, 12.542], [11.281, 0.782, 4.564], [13.298, 11.622, 3.757], [1.462, 11.553, 0.532], [3.08, 8.568, 10.033], [3.224, 2.015, 8.048], [11.564, 6.46, 5.102], [1.3, 6.851, 6.487], [6.95, 0.199, 13.988], [3.709, 12.238, 8.442], [5.932, 9.543, 13.303], [1.036, 10.587, 6.912], [0.809, 3.844, 10.696]], "Te": [[13.655, 3.551, 7.192], [2.468, 0.275, 11.618], [10.117, 0.83, 11.643], [13.031, 0.498, 1.373], [4.448, 5.907, 8.409], [8.219, 10.538, 4.758], [8.478, 5.7, 3.414], [11.581, 11.841, 7.514], [7.289, 3.003, 8.808]]}}, "run_times": ["melt and quench on a learned NEP in LAMMPS, and an anneal on PET-MAD-S 1.6, 6 runs (96 to 102 atoms): 783 to 1,378 s each on 4 vCPUs (AMD EPYC, Intel Xeon).", "r²SCAN+rVV10 relaxation in VASP, 6 runs (96 to 102 atoms): 295 to 1,997 s each on 16 vCPUs (AMD EPYC, Intel Xeon).", "r²SCAN response to a field in VASP, 3 runs (96 to 102 atoms): 1,719 to 2,413 s each on 16 vCPUs (AMD EPYC, Intel Xeon).", "r²SCAN+rVV10 force constants in VASP, 3 runs (96 to 102 atoms): 546 to 722 s each on 16 vCPUs (AMD EPYC).", "r²SCAN+rVV10 elastic constants in VASP, 6 runs (96 to 102 atoms): 624 to 1,322 s each on 16 vCPUs (AMD EPYC, Intel Xeon).", "HSE06 levels in VASP, 4 runs (96 to 102 atoms): 160 to 242 s each on 16 vCPUs (AMD EPYC, Intel Xeon).", "r²SCAN optical spectrum in VASP, 4 runs (96 to 102 atoms): 360 to 828 s each on 16 vCPUs (AMD EPYC).", "r²SCAN response to a field in VASP, with no result: 113 s on 16 vCPUs (AMD EPYC)."]}